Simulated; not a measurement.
{"formula": "Ba4Ga2O7", "space_group": "P2_1/c", "property": "point defect", "of": {"defect": "Sn on Ga's site", "site": ["Ga", "4e", 0.0661, 0.0737, 0.2036]}, "method": {"name": "HSE06 supercell at one k-point, with the atoms held where r²SCAN left them after a search in PBEsol, and corrected for its size", "program": "VASP 6.6.1, with our DFT code for the band gap and the permittivities, and pydefect 0.10.1 for the correction", "known_error": "Twenty donors' levels were 0.13 eV from measured ones on average, but the eight deeper than 0.1 eV were 0.3 off and the worst 1.2."}, "notes": ["Only the nearest neighbours are listed, so longer bonds may be left out.", "The remaining notes are on the crystal's structure and ground state.", "The gap in r²SCAN is typically 20 to 30% too narrow, by our tests."], "caution": "Some of these results are doubtful; see the notes after them.", "values": {"host_band_gap_eV": 5.04, "stable_charges": [1, -1], "transition_levels": [{"charges": "+1/-1", "above_valence_band_eV": 3.16, "below_conduction_band_eV": 1.88}]}, "structure": {"cell": {"a": 17.72, "b": 10.683, "c": 7.293, "beta": 98.77}, "sites": [["Ba", "4e", 0.0773, 0.0841, 0.6754], ["Ba", "4e", 0.0964, 0.7144, 0.5066], ["Ba", "4e", 0.2452, 0.2142, 0.9566], ["Ba", "4e", 0.2503, 0.5452, 0.7945], ["Ba", "4e", 0.4043, 0.7365, 0.5486], ["Ba", "4e", 0.4194, 0.1044, 0.6696], ["Ga", "4e", 0.0661, 0.0737, 0.2036], ["Ga", "4e", 0.2652, 0.5599, 0.299], ["Ga", "4e", 0.4106, 0.071, 0.187], ["O", "2a", 0, 0, 0], ["O", "4e", 0.0064, 0.6559, 0.1816], ["O", "4e", 0.1001, 0.5682, 0.8381], ["O", "4e", 0.1418, 0.1848, 0.1793], ["O", "4e", 0.1827, 0.5344, 0.4186], ["O", "4e", 0.2609, 0.0613, 0.6176], ["O", "4e", 0.2842, 0.7196, 0.2319], ["O", "4e", 0.3445, 0.1773, 0.2837], ["O", "4e", 0.3524, 0.0023, 0.9682], ["O", "4e", 0.4254, 0.5638, 0.8481], ["O", "4e", 0.4946, 0.1603, 0.1497]], "relaxed_in": "r²SCAN", "starting_structure": "a measured one from the Crystallography Open Database"}, "ground_state": {"method": "r²SCAN", "program": "our DFT code", "energy_above_hull_meV_per_atom": 0, "magnetic_order": "none"}, "notes_on_the_results": {"notes": ["Charges from +1 to −1 were calculated, in a supercell of 156 atoms whose images lie 12.9 Å apart. There, at one mean-value k-point, away from Γ, VASP relaxed 14 defect structures with PBEsol, and then, with r²SCAN, the best at each charge that the defect held. A relaxation stops, often at its first step in the second functional, once it is predicted to gain under 4 meV more in the first or 8 meV in the second, and that gain is counted. One that runs out of steps may have up to 50 meV left. The size correction (after Kumagai and Oba) uses a static permittivity taken as 22 to 23 by axis. In our DFT code's perturbation theory with r²SCAN a polar vibration is too near zero in frequency to fix the permittivity, and that vibration is taken as real and very soft. Of three sites it is on the one that is lowest at a charge of +1, by 0.06 and 0.08 eV in PBEsol. Its other charges were started only there, and on another site its levels may differ.", "VASP then ran HSE06 on three of the defect's structures and on the perfect cell, with the atoms held. Those are the states that were stable in r²SCAN or might become so, and the hybrid hasn't tested any other charge. The valence-band top is the perfect cell's highest level, moved by r²SCAN's step from its k-point to the true top, and the gap of 5.0 eV is HSE06's by our DFT code.", "As the Fermi level rises through the gap, the defect's charge goes from +1 to −1. (+1/−1) lies 3.16 eV above the valence-band top and 1.88 eV below the conduction-band bottom. It takes more than one electron at once (negative U), and there the charge 0 lies 0.12 eV higher.", "Counting from the valence-band top, the study from r²SCAN's energies, in the same gap, has (+1/−1) at 3.24 eV.", "At a charge of +1, it has 4 O at 1.92 to 1.96 Å, where Ga had 4 O at 1.82 to 1.91 Å. At a charge of −1, it has 4 O at 2.09 to 2.36 Å, where Ga had 4 O at 1.82 to 1.91 Å, and lies 0.6 Å off the site, and one O atom has moved 1.0 Å off its site.", "HSE06 often makes so wide a gap too narrow, by a few tenths of an eV or, in the widest, by over 2 eV, so levels may lie further from one edge or both than is given, and one just inside the true gap may be missed."]}, "run_times": {"this_property": ["Our DFT code, r²SCAN single point (78 atoms, 12 k-points): 63 s on 4 vCPUs (Intel Xeon 6975P-C).", "Our DFT code, HSE06 single point with band energies (78 atoms, 4 k-points, bands at 1 k-point): 11 min on 32 vCPUs (AMD EPYC).", "Our DFT code, r²SCAN single point with band energies (78 atoms, 16 k-points, bands at 4 k-points): 1.9 min on 16 vCPUs (Intel Xeon).", "Our DFT code, r²SCAN DFPT Γ-point phonons, permittivity and Born charges with their ground state (78 atoms, 12 k-points, further k-points of its own for the field's response): 18 min on 16 vCPUs (AMD EPYC).", "pydefect, finite-size charge corrections, 15 runs: 2 to 3 s each on 4 vCPUs, summing to 39 s.", "Its runs, timed or not, include those on the perfect crystal, and the semilocal search for the defect's structures."]}}